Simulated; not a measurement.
{"formula": "NiO2", "space_group": "P6_3/mmc", "property": "relaxed structure and formation energy", "method": {"name": "r²SCAN+U+rVV10 (U = 2.4 eV on Ni)", "program": "dft", "known_error": "On oxides and halides with a U in our tests, it missed measured formation enthalpies by 0.03 eV per atom and volumes by 2% on average. Its competing phases and elements may have used any of our builds. Put on one zero, their energies agreed within 0.13 meV per atom in nine of ten, but about one magnetic run in fifty ended in another state."}, "notes": ["A learned potential took the relaxation's first steps, and DFT finished it. No distortion of lower symmetry was looked for, except any that an order of spins or orbitals brings, so the crystal may be unstable against one.", "The hull is built from a list of measured and predicted phases of these elements, in the same method. Most of those were relaxed by a learned potential and then loosely by DFT, which in a few left the potential's cell as it was.", "The energies of the metals with a U, and of O₂, F₂ and Cl₂, each have a shift that is fitted to measured formation enthalpies.", "The formation energy is relative to Ni's fitted energy and O₂'s fitted energy.", "In a compound of low-spin Fe, Co or Ni without moments, the gap in r²SCAN+U+rVV10 can be too wide as well as too narrow."], "structure": {"cell": {"a": 2.764, "c": 9.644}, "sites": [["Ni", "2a", 0, 0, 0], ["O", "4f", "1/3", "2/3", 0.0982]], "relaxed_in": "r²SCAN+U+rVV10 (U = 2.4 eV on Ni)", "before_relaxation": {"source": "a calculated one from the Alexandria database", "space_group": "P6_3/mmc", "cell": {"a": 2.798, "c": 10.024}, "sites": [["Ni", "2a", 0, 0, 0], ["O", "4f", "1/3", "2/3", 0.095]]}}, "values": {"formation_energy_eV_per_atom": -0.652, "energy_above_hull_meV_per_atom": 174, "band_gap_eV": 1.69, "gap_is_direct": false, "least_direct_gap_eV": 1.81, "density_g_per_cm3": 4.72, "volume_Å3_per_atom": 10.64, "magnetic_order": "none", "dimensions_of_bonding": 2, "is_polar": false, "nearest_neighbours_Å": {"Ni–O": 1.86}, "neighbours": {"Ni": "6 O at 1.86 Å [NiO₆ octahedron, angles 84 to 96°]", "O": "3 Ni at 1.86 Å"}, "shortest_distances_of_other_pairs_Å": {"Ni–Ni": 2.76}, "lowest_mixture_of_other_formulas": [{"formula": "Ni7O8", "space_group": "Fm-3m", "share_of_atoms": 0.714, "formation_energy_eV_per_atom": -1.155, "structure_is_from": "our own calculations"}, {"formula": "O2", "share_of_atoms": 0.286}], "energy_above_that_mixture_meV_per_atom": 174}, "notes_on_the_results": {"notes": ["Through its 6 O, Ni shares edges with 6 Ni.", "The strongest bonds, judged by their lengths, form layers, and the shortest contact between those is O–O at 2.93 Å.", "Another structure of this formula, one from the Materials Project in space group R-3m, lies 18 meV per atom below the crystal. That structure has a formation energy of −0.669 eV per atom and 9.7 Å³ per atom, and is listed with 3 atoms in its primitive cell. On its own mesh of k-points, that structure's gap is 1.6 eV in r²SCAN+U+rVV10.", "No moments survive from a start with parallel spins.", "Occupations of the d shells' natural orbitals, out of 1 for each spin, with U = 2.4 eV on Ni: Ni, 0.99 × 3, 0.54 × 2 in both spins.", "The band gap is indirect, from a point near k = (0.13, 0.13, 0) to a point near k = (0.28, 0, 0). The least direct gap lies at a point near k = (0.25, 0, 0). Here k is in the reciprocal axes of the conventional cell."]}, "run_times": {"relaxation_and_ground_state": ["The learned potential PET-OMat, first guess at the structure, which DFT may not use (6 atoms): 10 s on 4 vCPUs (AMD EPYC).", "r²SCAN+U+rVV10 single point, 2 runs (6 atoms, 192 k-points, spin-polarised): 5 to 8 s each on 4 vCPUs (AMD EPYC).", "r²SCAN+U+rVV10 relaxation, 2 runs (6 atoms): 10 s (192 k-points, 8 steps) and 15 s (784 k-points, 2 steps) on 4 vCPUs.", "r²SCAN+U+rVV10 single point with band energies, 2 runs (6 atoms, 784 k-points): 7 s (bands at 29 k-points) and 10 s (bands at 103 k-points) on 4 vCPUs (AMD EPYC).", "Together these used 4.3 vCPU-minutes."]}}